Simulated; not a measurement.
{"formula": "KCaTaS4", "space_group": "P2_1/m", "property": "band gap", "method": {"name": "HSE06, without phonons or spin–orbit coupling, but for the values that name the coupling", "program": "dft", "known_error": "In our tests on 150 semiconductors to which it gave 1 to 4 eV, HSE06 missed the measured gap by 0.3 eV on average, and was up to about 1 eV too narrow in ionic ones."}, "notes": ["HSE06's band edges were sought on its k-mesh, at points where the ground state's bands lie at or near their edges, and where its own levels pointed to a narrower gap. So a place that symmetry doesn't fix is usually taken from those bands, and is only rough.", "The change that spin–orbit coupling makes to the gap is from HSE06 made self-consistent with it.", "Coordinates of k are in the reciprocal axes of the conventional cell."], "structure": {"cell": {"a": 6.735, "b": 6.825, "c": 8.566, "beta": 107.56}, "sites": [["K", "2e", 0.2392, 0.25, 0.4387], ["Ca", "2e", 0.2766, 0.25, 0.9484], ["Ta", "2e", 0.727, 0.25, 0.8204], ["S", "2e", 0.9307, 0.25, 0.0824], ["S", "2e", 0.9282, 0.25, 0.6512], ["S", "4f", 0.4983, 0.007, 0.2224]], "relaxed_in": "r²SCAN+rVV10", "starting_structure": "a calculated one from the Alexandria database"}, "values": {"band_gap_eV": 3.31, "gap_type": "indirect", "valence_top_at": "near k = (0.37, 0, 0.2)", "conduction_bottom_at": "Γ", "least_direct_gap_eV": 3.36, "least_direct_gap_at": "Γ", "band_gap_with_spin_orbit_eV": 3.31, "least_direct_gap_with_spin_orbit_eV": 3.36}, "ground_state": {"method": "r²SCAN+rVV10", "program": "dft", "energy_above_hull_meV_per_atom": 36, "band_gap_eV": 2.68, "band_gap_with_spin_orbit_eV": 2.68, "magnetic_order": "none"}, "run_times": {"this_property": ["HSE06 single point with band energies, 2 runs (14 atoms): 9 s (12 k-points, bands at 1 k-point) and 15 s (24 k-points, bands at 6 k-points) on 16 vCPUs (Intel Xeon).", "HSE06+SOC single point with band energies (14 atoms, 12 k-points, bands at 1 k-point): 34 s on 16 vCPUs (AMD EPYC).", "Together these used 15 vCPU-minutes."]}}